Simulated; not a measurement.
{"formula": "BaSr2Sn3O9", "space_group": "C2", "property": "electric field gradients and quadrupole couplings", "method": {"name": "r²SCAN", "program": "dft", "known_error": "In our tests on 74 crystals, 83 quadrupole couplings of various elements lay typically 10% from the measured ones, and within 25% four times in five, though small ones can be far off."}, "notes": ["The gradients are for atoms at rest. Vzz is the tensor's principal value of largest size. A coupling is the size of eQVzz/h, for the isotope's tabulated quadrupole moment Q (Stone, IAEA, INDC(NDS)-0833, 2021). A site's number counts its element's sites in the structure's order.", "Spin–orbit coupling is left out, which can move the gradients at and beside Sn. In our tests it moved some heavy elements' by next to nothing, and Bi's in Bi₂Se₃ by over half.", "The remaining notes are on the crystal's structure and ground state.", "The gap of an oxide of Zn, Cd, In or tetravalent Sn in r²SCAN is often half the real one."], "values": {"sites": {"Ba": {"Vzz_1e21_V_per_m2": -4.54, "asymmetry": 0.71, "isotope": "137Ba", "quadrupole_coupling_size_MHz": 25.9, "highest_NQR_line_MHz": 14.0}, "Sr1": {"Vzz_1e21_V_per_m2": -3.3, "asymmetry": 0.48, "isotope": "87Sr", "quadrupole_coupling_size_MHz": 24.3, "highest_NQR_line_MHz": 3.98}, "Sr2": {"Vzz_1e21_V_per_m2": -2.16, "asymmetry": 0.3, "isotope": "87Sr", "quadrupole_coupling_size_MHz": 15.9, "highest_NQR_line_MHz": 2.63}, "Sr3": {"Vzz_1e21_V_per_m2": -2.88, "asymmetry": 0.73, "isotope": "87Sr", "quadrupole_coupling_size_MHz": 21.3, "highest_NQR_line_MHz": 3.38}, "Sn1": {"Vzz_1e21_V_per_m2": -0.52, "asymmetry": 0.59}, "Sn2": {"Vzz_1e21_V_per_m2": 1.49, "asymmetry": 0.13}, "Sn3": {"Vzz_1e21_V_per_m2": 0.52, "asymmetry": 0.51}, "O1": {"Vzz_1e21_V_per_m2": 9.43, "asymmetry": 0.04, "Vzz_axis": "towards a neighbouring Sn", "isotope": "17O", "quadrupole_coupling_size_MHz": 5.84, "highest_NQR_line_MHz": 1.75}, "O2": {"Vzz_1e21_V_per_m2": 9.74, "asymmetry": 0.15, "Vzz_axis": "towards a neighbouring Sn", "isotope": "17O", "quadrupole_coupling_size_MHz": 6.03, "highest_NQR_line_MHz": 1.8}, "O3": {"Vzz_1e21_V_per_m2": 9.57, "asymmetry": 0.1, "Vzz_axis": "towards a neighbouring Sn", "isotope": "17O", "quadrupole_coupling_size_MHz": 5.92, "highest_NQR_line_MHz": 1.77}, "O4": {"Vzz_1e21_V_per_m2": 9.89, "asymmetry": 0.14, "Vzz_axis": "towards a neighbouring Sn", "isotope": "17O", "quadrupole_coupling_size_MHz": 6.12, "highest_NQR_line_MHz": 1.83}, "O5": {"Vzz_1e21_V_per_m2": 9.93, "asymmetry": 0.13, "Vzz_axis": "towards a neighbouring Sn", "isotope": "17O", "quadrupole_coupling_size_MHz": 6.14, "highest_NQR_line_MHz": 1.84}, "O6": {"Vzz_1e21_V_per_m2": 9.7, "asymmetry": 0.11, "Vzz_axis": "towards a neighbouring Sn", "isotope": "17O", "quadrupole_coupling_size_MHz": 6.0, "highest_NQR_line_MHz": 1.8}, "O7": {"Vzz_1e21_V_per_m2": 10.1, "asymmetry": 0.16, "Vzz_axis": "towards a neighbouring Sn", "isotope": "17O", "quadrupole_coupling_size_MHz": 6.23, "highest_NQR_line_MHz": 1.86}, "O8": {"Vzz_1e21_V_per_m2": 9.6, "asymmetry": 0.09, "Vzz_axis": "towards a neighbouring Sn", "isotope": "17O", "quadrupole_coupling_size_MHz": 5.94, "highest_NQR_line_MHz": 1.78}, "O9": {"Vzz_1e21_V_per_m2": 9.4, "asymmetry": 0.05, "Vzz_axis": "towards a neighbouring Sn", "isotope": "17O", "quadrupole_coupling_size_MHz": 5.82, "highest_NQR_line_MHz": 1.75}, "O10": {"Vzz_1e21_V_per_m2": 9.84, "asymmetry": 0.14, "Vzz_axis": "towards a neighbouring Sn", "isotope": "17O", "quadrupole_coupling_size_MHz": 6.09, "highest_NQR_line_MHz": 1.82}}}, "structure": {"cell": {"a": 9.973, "b": 5.794, "c": 14.083, "beta": 90.25}, "sites": [["Ba", "4c", 0.1668, 0, 0.3327], ["Sr", "2a", 0, 0.4984, 0], ["Sr", "2b", 0, 0.5067, 0.5], ["Sr", "4c", 0.1668, 0.0087, 0.8353], ["Sn", "4c", 0.0004, 0.5018, 0.7523], ["Sn", "4c", 0.1664, 0.0024, 0.082], ["Sn", "4c", 0.1665, 0.001, 0.584], ["O", "2a", 0, 0.9348, 0], ["O", "2b", 0, 0.0611, 0.5], ["O", "4c", 0.0564, 0.2439, 0.1556], ["O", "4c", 0.0667, 0.7457, 0.6569], ["O", "4c", 0.0993, 0.2464, 0.6781], ["O", "4c", 0.1078, 0.7383, 0.1705], ["O", "4c", 0.1666, 0.4597, 0.3319], ["O", "4c", 0.1661, 0.5688, 0.8359], ["O", "4c", 0.2214, 0.2623, 0.9906], ["O", "4c", 0.229, 0.7417, 0.4938]], "relaxed_in": "r²SCAN", "starting_structure": "a calculated one from the Materials Project"}, "ground_state": {"method": "r²SCAN", "program": "dft", "energy_above_hull_meV_per_atom": 11, "magnetic_order": "none"}, "notes_on_the_results": {"notes": ["By Löwdin's projections, O4's p orbital along the axis of Vzz holds 1.53 electrons, and the two across it 1.78 each on average; O5's p orbital along the axis of Vzz holds 1.53 electrons, and the two across it 1.78 each on average; O7's p orbital along the axis of Vzz holds 1.53 electrons, and the two across it 1.78 each on average. These counts move charge from anions to cations, so they compare only between sites with like neighbours, and to about 0.03 electron. In our tests such counts followed large changes of a gradient, but not always those of about 10%."]}, "run_times": {"this_property": ["r²SCAN single point with electric field gradients (30 atoms, 96 k-points): 20 s on 16 vCPUs (AMD EPYC).", "r²SCAN single point (30 atoms, 96 k-points): 32 s on 16 vCPUs (AMD EPYC).", "Together these used 14 vCPU-minutes."]}}